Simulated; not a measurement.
{"about": "The threshold displacement energy is the least kinetic energy that one atom of a crystal has to be given for a defect to be left behind. It decides which ions and electrons damage the crystal in plasma etching, ion implantation and electron microscopy, and it depends strongly on the direction of the kick.", "case": "O, bonded to 1 Ga and 3 In, in InGaZnO4 (layered, Ga/Zn-ordered structure), kicked in one direction (random direction 5, along [−0.93 1 −0.13], 51° from pointing at a bonded neighbour)", "series": ["Displacing O, bonded to 1 Ga and 3 In, in InGaZnO4 (layered, Ga/Zn-ordered structure), as the kick's direction (indexed in axes of about 5.8, 3.3 and 8.6 Å) changes", "Displacing an atom Q, bonded to 3 A and 1 X, in crystals AXZQ4 of the layered, Ga/Zn-ordered structure, with the kick's direction fixed (random direction 5, along [−0.93 1 −0.13], 51° from pointing at a bonded neighbour), as the crystal changes"], "method": "Born–Oppenheimer molecular dynamics in r²SCAN, in VASP (plane waves to 400 eV, the PAW files In_d_GW, Ga_d_GW, Zn_GW, O_GW_new, the Γ point alone, no spin, and Gaussian smearing of 0.1 eV), in a cell of 182 atoms at the lattice constants of r²SCAN. One atom of the relaxed crystal is given the kick, and our own velocity Verlet integrator moves the atoms on VASP's forces. Friction on the half of the atoms that lie farthest from the kick stands in for the rest of the crystal. A trajectory ends once every atom is back on a site of its own element, though not necessarily its first one, or once the damage has stopped changing. What is left is then relaxed, and counts as damage if an atom is still out of place and the cell lies over 0.5 eV above the perfect one. The kick is raised in strides of 20%, or more while no atom gets far, and the first stride that leaves damage is halved. Where an atom first went over 1.8 bonds and came back, at under two thirds of the threshold, the kicks 9.5% on either side are tried too. This ordered crystal stands in for the films in chips, which are mostly amorphous.", "limits": "The nuclei are classical and start at rest, with no thermal or zero-point motion, which would blur the threshold. The electrons stay in their lowest state without spin, so excited states and doping play no part. The cell as a whole is neutral, though a vacancy and an interstitial in it can take opposite charges. Damage counts as lasting if it's still there at the end, however small the barrier to its healing, so much of it may not survive at room temperature. A stronger kick doesn't always leave more damage, and a narrow window of damage can be missed between the kicks that were tried, or below them.", "tests_of_the_method": "The cell's size, the friction and the rules for ending a trajectory were tested without DFT, on 180 thresholds in eight classical models of Si, diamond, SiC, GaN, CdTe, quartz and MgO, against longer runs in cells of about 4,000 atoms with no friction, and with the damage relaxed in both. Of the thresholds for any damage, 60% were the same and 86% within 20%, but 8% differed by over a factor of 1.5, and those for a vacancy and an interstitial did about as well. In the same models a search in steps of 9.5% found a lower window of damage in a tenth of the cases, a median 30% lower. The PAW files' errors at short range are from two free atoms' energy in r²SCAN, in VASP at 400 eV, less that with all electrons, in PySCF. Of 24 relaxed vacancy–interstitial pairs that were drawn at random (in Al2O3, AlN, GaAs, Ge, MgO, Si3N4, SiC, SiGe, SiO2), and run for 0.5 ps at about 250 K, 24 lasted. ", "lab_check": "In oxides this method missed its check against measurements. It sets r²SCAN's least threshold for a vacancy and an interstitial, over 10 to 16 directions, against one study's least threshold for each atom, as measured by irradiation with electrons: Al in Al2O3, 16.4 against 18 eV (−9%, Radiation Effects 74, 181 (1983)); O in Al2O3, 21.6 against 76 eV (−72%, Radiation Effects 74, 181 (1983)); O in MgO, 19.7 against 49 eV (−60%, J. Chem. Phys. 90, 807 (1989)). Other measurements for O in Al2O3 run from 40 to 90 eV. The median error is 60%, against a pass mark of 25%. Of the 3 pairs whose measured values differ by a factor of 1.5 or more, 3 are in the right order, against a mark of 80%, and the error in their log ratios is 81% of those ratios' size, against a mark of 50%. That is 3 of the 6 atoms that were planned, and the rest were left out for their cost and their little use in chips. Our damage may be among any element and has to last only a picosecond or less, whereas a measurement is put down to one element, and sees only defects that last far longer. The cause of the miss isn't known. These lowest pairs were each run for 0.5 ps at about 280 K and at 890 K. That of O in Al2O3 healed in one of its two runs, but the next lowest, at 23.7 eV, lasted, as did the other two.", "crystal_in_r²SCAN": {"name": "InGaZnO4 (layered, Ga/Zn-ordered structure)", "axes_in_which_directions_are_indexed_Å": {"a": [5.763, 0.0, 0.001], "b": [0.0, 3.3, 0.0], "c": [0.002, 0.0, 8.599]}, "volume_per_atom_Å³": 11.68, "masses_Da": {"In": 114.82, "Ga": 69.72, "Zn": 65.38, "O": 16.0}, "shortest_distance_between_the_supercell's_images_Å": 13.2, "the_struck_atom's_bonds_Å": {"Ga": [1.94], "In": [2.21, 2.21, 2.23]}, "the_struck_atom's_Bader_charge": -1.31, "mean_Bader_charges": {"In": 1.94, "Ga": 1.92, "Zn": 1.32, "O": -1.29}}, "direction": {"name": "random direction 5, along [−0.93 1 −0.13], 51° from pointing at a bonded neighbour", "unit_vector": [-0.839, 0.515, -0.176], "atoms_near_its_line": [{"element": "Ga", "ahead_Å": 0.34, "aside_Å": 1.91}, {"element": "In", "ahead_Å": 1.42, "aside_Å": 1.72}, {"element": "O", "ahead_Å": 3.27, "aside_Å": 0.71}, {"element": "Zn", "ahead_Å": 3.58, "aside_Å": 1.26}]}, "threshold_displacement_energy_in_r²SCAN": {"for_any_lasting_damage": {"eV": 19.7, "between_eV": [18.8, 20.6]}, "for_a_vacancy_and_an_interstitial": {"eV": 19.7, "between_eV": [18.8, 20.6]}, "about": "Each is the middle of the two kicks that it lies between. The second needs an empty site: one that is left over when as many sites as possible are each given an atom of their own, within 0.8 of their shortest bond, or 0.65 for an atom of another element that has a nearer site. The second is usually sought up to three times the first, or 153 eV. The first also counts switched bonds and swapped atoms, if they cost over 0.5 eV. Either counts damage among any of the crystal's elements, and not only the struck one."}, "kicks_tried_in_r²SCAN": [{"kick_eV": 11.9, "outcome": "no damage: the crystal healed", "farthest_move_of_the_struck_atom_Å": 2.39, "most_kinetic_energy_of_another_atom_eV": 0.7, "fs": 106, "steps": 52, "drift_in_energy_as_percent_of_the_kick": -1.6}, {"kick_eV": 14.3, "outcome": "no damage: the crystal healed", "farthest_move_of_the_struck_atom_Å": 2.62, "most_kinetic_energy_of_another_atom_eV": 0.8, "fs": 109, "steps": 61, "drift_in_energy_as_percent_of_the_kick": -0.9}, {"kick_eV": 17.2, "outcome": "no damage: the crystal healed, after 2 O atoms had changed places", "farthest_move_of_the_struck_atom_Å": 4.14, "most_kinetic_energy_of_another_atom_eV": 2.6, "fs": 279, "steps": 113, "drift_in_energy_as_percent_of_the_kick": -3.3}, {"kick_eV": 18.8, "outcome": "no damage: the crystal healed, after 2 O atoms had changed places", "farthest_move_of_the_struck_atom_Å": 4.26, "most_kinetic_energy_of_another_atom_eV": 2.7, "fs": 258, "steps": 116, "drift_in_energy_as_percent_of_the_kick": -2.4}, {"kick_eV": 20.6, "outcome": "damage (empty sites: 1 O; atoms between sites or sharing one: 1 O)", "farthest_move_of_the_struck_atom_Å": 5.55, "most_kinetic_energy_of_another_atom_eV": 3.1, "stored_energy_eV": 5.91, "fs": 605, "steps": 204, "drift_in_energy_as_percent_of_the_kick": -5.8}], "course_of_the_weakest_damaging_kick_in_r²SCAN": {"kick_eV": 20.6, "columns": ["fs", "the struck atom's distance from its site, Å", "its kinetic energy, eV", "the cell's potential energy, eV"], "rows": [[2.85, 0.45, 19.92, 0.83], [4.28, 0.67, 18.99, 1.76], [5.73, 0.88, 17.82, 2.9], [8.73, 1.31, 15.43, 5.15], [12.78, 1.83, 12.89, 7.22], [19.1, 2.54, 8.59, 10.96], [28.31, 3.13, 6.26, 10.14], [41.35, 3.69, 2.66, 11.44], [62.16, 4.36, 2.26, 13.54], [92.79, 5.34, 0.76, 15.32], [140.37, 5.07, 0.22, 14.3], [207.97, 5.14, 0.06, 13.26], [312.97, 5.34, 0.02, 11.84], [470.46, 5.29, 0.02, 9.92]], "highest_potential_energy": {"eV": 15.54, "as_percent_of_the_kick": 75, "fs": 102.6, "the_struck_atom's_distance_from_its_site_Å": 5.54}, "most_kinetic_energy_of_another_atom": {"element": "Zn", "eV": 3.1, "fs": 29.6}, "closest_approaches_Å": {"Ga–Ga": 2.83, "Ga–In": 3.09, "Ga–O": 1.59, "Ga–Zn": 2.69, "In–In": 3.07, "In–O": 1.62, "In–Zn": 2.86, "O–O": 1.4, "O–Zn": 1.42, "Zn–Zn": 2.28}, "error_of_the_PAW_files_for_two_free_atoms_that_close_as_percent_of_the_kick": {"Ga–O": 0.7, "In–O": 0.2, "O–O": 0.2, "O–Zn": 1.4}}, "what_it_leaves_in_r²SCAN": {"kick_eV": 20.6, "the_struck_atom_ends": "between sites, 5.2 Å from its start", "empty_sites": [{"element": "O", "from_the_struck_atom's_site_Å": 0.0}], "atoms_out_of_place": 1, "those_atoms": [{"atom": "the struck O (number 8)", "moved_Å": 5.17, "nearest_site": "Zn", "from_that_site_Å": 2.06, "from_the_nearest_empty_site_or_its_periodic_image_Å": 5.17, "neighbours_Å": [["Ga", 1.89], ["Zn", 1.96], ["Zn", 1.98]]}], "atoms_that_took_a_like_atom's_site": 0, "stored_energy_eV": 5.91, "stored_as_percent_of_the_kick": 29}, "energies_by_method": {"about": "Single points in VASP, without spin, on the r²SCAN structures from the kick of 20.6 eV, each less the perfect cell's energy in the same method. They show how far the methods agree on the energies behind the threshold, and aren't thresholds themselves.", "potential_energy_of_its_highest_frame": {"r²SCAN": {"eV": 15.54}, "PBEsol": {"eV": 14.1, "percent_over_r²SCAN": -9.3}, "RPBE": {"eV": 15.35, "percent_over_r²SCAN": -1.2}, "HSE06": {"eV": 15.97, "percent_over_r²SCAN": 2.8}, "with_other_settings": {"r²SCAN on four k-points": {"eV": 15.76, "percent_over_r²SCAN": 1.4}, "r²SCAN at 900 eV, with the PAW files In_d_GW, Ga_d_GW, Zn_sv_GW, O_h_GW": {"eV": 15.5, "percent_over_r²SCAN": -0.3}}, "the_methods_agree_on_its_sign": true}, "energy_stored_in_the_relaxed_damage": {"r²SCAN": {"eV": 5.91}, "PBEsol": {"eV": 5.44, "percent_over_r²SCAN": -8.0}, "RPBE": {"eV": 5.89, "percent_over_r²SCAN": -0.3}, "HSE06": {"eV": 5.92, "percent_over_r²SCAN": 0.2}, "with_other_settings": {"r²SCAN on four k-points": {"eV": 5.9, "percent_over_r²SCAN": -0.1}, "r²SCAN at 900 eV, with the PAW files In_d_GW, Ga_d_GW, Zn_sv_GW, O_h_GW": {"eV": 5.9, "percent_over_r²SCAN": -0.3}}, "the_methods_agree_on_its_sign": true}, "spin": "In r²SCAN, a start from parallel moments on the atoms around the damage finds no lower state with spin."}, "projectiles_from_r²SCAN's_threshold_for_any_damage": {"about": "The least energy with which each could hand a free atom of this element 19.7 eV, in one head-on collision. These aren't a real ion's thresholds: it loses energy on its way in and pushes on several atoms at once, but in a compound can hand on more by way of another element's atom.", "ions_eV": {"H": 88.3, "He": 30.8, "B": 20.5, "F": 19.8, "Ar": 24.1, "As": 34.0, "Xe": 50.9}, "electron_keV": 128.0}, "doubts": ["Some of these results are doubtful; see the notes after them."], "structures": {"about": "Lengths are in Å, positions are Cartesian, and atoms are counted from 0.", "primitive_cell": {"symbols": ["In", "In", "Ga", "Ga", "Zn", "Zn", "O", "O", "O", "O", "O", "O", "O", "O"], "cell": [[5.7629, 0.0, 0.0012], [0.0, 3.3002, 0.0], [-2.0026, 0.0, 8.5986]], "positions": [[1.8802, 1.6501, 4.2999], [4.7616, 0.0, 4.3005], [-0.0501, 1.6501, 7.3654], [3.8104, 1.6501, 1.2344], [2.8194, 0.0, 7.2937], [0.9409, 0.0, 1.3061], [1.958, 1.6501, 0.9223], [1.8024, 1.6501, 7.6775], [3.8109, 1.6501, 3.1772], [-0.0506, 1.6501, 5.4226], [4.7297, 0.0, 1.0303], [-0.9694, 0.0, 7.5695], [0.902, 0.0, 3.2909], [2.8583, 0.0, 5.3089]]}, "struck_atom_of_the_primitive_cell": 8, "supercell_in_primitive_vectors": [[-2, -1, -1], [1, -2, -1], [1, -3, 1]], "struck_atom_of_the_supercell": {"number": 8, "starts_at": [0.05, -8.25, -5.424]}, "supercell_after_the_kick_of_20.6_eV": {"symbols": ["In", "In", "Ga", "Ga", "Zn", "Zn", "O", "O", "O", "O", "O", "O", "O", "O", "In", "In", "Ga", "Ga", "Zn", "Zn", "O", "O", "O", "O", "O", "O", "O", "O", "In", "In", "Ga", "Ga", "Zn", "Zn", "O", "O", "O", "O", "O", "O", "O", "O", "In", "In", "Ga", "Ga", "Zn", "Zn", "O", "O", "O", "O", "O", "O", "O", "O", "In", "In", "Ga", "Ga", "Zn", "Zn", "O", "O", "O", "O", "O", "O", "O", "O", "In", "In", "Ga", "Ga", "Zn", "Zn", "O", "O", "O", "O", "O", "O", "O", "O", "In", "In", "Ga", "Ga", "Zn", "Zn", "O", "O", "O", "O", "O", "O", "O", "O", "In", "In", "Ga", "Ga", "Zn", "Zn", "O", "O", "O", "O", "O", "O", "O", "O", "In", "In", "Ga", "Ga", "Zn", "Zn", "O", "O", "O", "O", "O", "O", "O", "O", "In", "In", "Ga", "Ga", "Zn", "Zn", "O", "O", "O", "O", "O", "O", "O", "O", "In", "In", "Ga", "Ga", "Zn", "Zn", "O", "O", "O", "O", "O", "O", "O", "O", "In", "In", "Ga", "Ga", "Zn", "Zn", "O", "O", "O", "O", "O", "O", "O", "O", "In", "In", "Ga", "Ga", "Zn", "Zn", "O", "O", "O", "O", "O", "O", "O", "O"], "cell": [[-9.5233, -3.3002, -8.601], [7.7656, -6.6004, -8.5974], [3.7603, -9.9006, 8.5998]], "positions": [[-2.09, -8.26, -3.82], [1.11, -10.04, -4.18], [-3.91, -8.22, -1.23], [0.02, -8.23, -7.72], [-0.92, -9.86, -1.31], [-2.82, -9.84, -7.19], [-1.79, -8.21, -7.59], [-2.04, -8.23, -1.44], [-3.81, -4.99, -6.47], [-4.13, -8.23, -3.16], [0.91, -9.8, -7.35], [-4.8, -9.89, -1.0], [-2.87, -9.87, -5.2], [-0.79, -9.85, -3.38], [-1.93, -4.95, -4.45], [1.08, -6.47, -4.17], [-3.83, -4.93, -1.31], [0.15, -4.98, -7.35], [-0.96, -6.58, -1.32], [-2.88, -6.55, -7.2], [-1.61, -4.99, -7.79], [-1.99, -4.95, -0.95], [0.08, -4.95, -5.42], [-3.83, -4.94, -3.24], [0.98, -6.7, -7.39], [-4.77, -6.54, -0.98], [-2.76, -6.84, -5.15], [-0.81, -6.58, -3.35], [3.87, -14.85, -4.28], [6.78, -16.54, -4.29], [2.02, -14.88, -1.18], [5.82, -14.82, -7.23], [4.87, -16.51, -1.46], [2.92, -16.46, -7.36], [4.04, -14.82, -7.77], [3.93, -14.91, -1.0], [5.82, -14.84, -5.37], [1.99, -14.88, -3.17], [6.72, -16.38, -7.69], [1.06, -16.52, -1.07], [2.9, -16.47, -5.37], [4.85, -16.54, -3.38], [3.92, -11.59, -4.35], [6.78, -13.2, -4.23], [1.97, -11.62, -1.17], [5.81, -11.53, -7.39], [4.85, -13.22, -1.29], [2.94, -13.17, -7.33], [3.96, -11.52, -7.63], [3.83, -11.58, -0.9], [5.84, -11.58, -5.45], [2.04, -11.63, -3.15], [6.7, -13.23, -7.67], [1.06, -13.25, -1.07], [2.91, -13.22, -5.33], [4.87, -13.21, -3.29], [1.91, -11.52, 4.41], [4.76, -13.16, 4.31], [-0.05, -11.55, 7.36], [3.81, -11.58, 1.25], [2.84, -13.22, 7.28], [0.89, -13.34, 1.34], [1.95, -11.6, 0.91], [1.8, -11.56, 7.65], [3.82, -11.53, 3.19], [-0.09, -11.56, 5.44], [4.78, -13.21, 1.04], [-1.0, -13.2, 7.61], [1.0, -13.01, 3.35], [2.88, -13.25, 5.31], [3.9, -8.26, -4.32], [6.76, -9.91, -4.31], [1.94, -8.28, -1.23], [5.85, -8.26, -7.4], [4.83, -9.95, -1.31], [2.93, -9.88, -7.31], [3.98, -8.25, -7.67], [3.79, -8.31, -0.98], [5.81, -8.27, -5.45], [1.91, -8.26, -3.24], [6.76, -9.91, -7.6], [1.05, -9.95, -1.11], [2.9, -9.91, -5.3], [4.86, -9.92, -3.31], [1.86, -8.25, 4.3], [4.77, -9.89, 4.3], [-0.06, -8.25, 7.38], [3.8, -8.3, 1.23], [2.85, -9.9, 7.32], [0.95, -9.96, 1.33], [1.94, -8.29, 0.89], [1.8, -8.25, 7.68], [3.77, -8.27, 3.16], [-0.07, -8.27, 5.45], [4.73, -9.92, 1.03], [-0.99, -9.91, 7.6], [0.9, -9.88, 3.29], [2.87, -9.87, 5.33], [3.91, -4.93, -4.27], [6.75, -6.61, -4.37], [1.94, -4.97, -1.21], [5.83, -4.95, -7.39], [4.83, -6.68, -1.33], [2.97, -6.61, -7.27], [3.96, -4.95, -7.67], [3.77, -5.09, -1.03], [5.8, -4.95, -5.45], [1.99, -4.88, -3.16], [6.75, -6.61, -7.59], [1.01, -6.64, -1.11], [2.89, -6.59, -5.28], [4.88, -6.63, -3.32], [1.86, -4.93, 4.29], [4.69, -6.6, 4.26], [-0.04, -4.93, 7.39], [3.75, -5.07, 1.18], [2.77, -6.59, 7.27], [0.91, -6.67, 1.31], [1.9, -5.03, 0.88], [1.81, -4.91, 7.68], [3.74, -4.97, 3.12], [-0.06, -4.93, 5.44], [4.74, -6.68, 1.03], [-0.94, -6.58, 7.56], [0.86, -6.61, 3.28], [2.79, -6.61, 5.3], [1.8, -1.65, 4.32], [4.72, -3.24, 4.11], [-0.04, -1.61, 7.4], [4.02, -1.67, 1.27], [2.79, -3.26, 7.26], [1.01, -3.28, 1.28], [2.08, -1.66, 0.88], [1.82, -1.56, 7.71], [3.55, -1.64, 3.2], [-0.07, -1.63, 5.44], [4.63, -3.52, 0.85], [-0.96, -3.27, 7.59], [0.86, -3.31, 3.26], [2.83, -3.29, 5.29], [1.88, 1.65, 4.15], [4.78, -0.04, 4.1], [-0.1, 1.66, 7.24], [3.79, 1.75, 1.15], [2.86, 0.0, 7.12], [1.02, -0.03, 1.25], [1.94, 1.69, 0.91], [1.79, 1.65, 7.57], [3.84, 1.69, 3.09], [-0.04, 1.64, 5.34], [4.65, 0.18, 0.83], [-0.96, 0.03, 7.57], [0.86, 0.0, 3.23], [2.87, 0.06, 5.21], [7.65, -11.54, 4.39], [10.53, -13.2, 4.27], [5.78, -11.56, 7.42], [9.57, -11.52, 1.25], [8.57, -13.28, 7.35], [6.74, -13.18, 1.35], [7.72, -11.53, 0.93], [7.64, -11.57, 7.58], [9.56, -11.54, 3.19], [5.71, -11.53, 5.45], [10.46, -13.17, 1.04], [4.81, -13.21, 7.58], [6.68, -13.18, 3.33], [8.66, -13.21, 5.33], [7.64, -8.24, 4.31], [10.54, -9.94, 4.34], [5.67, -8.22, 7.34], [9.58, -8.21, 1.28], [8.57, -9.85, 7.33], [6.71, -9.87, 1.32], [7.72, -8.2, 0.96], [7.51, -8.13, 7.52], [9.61, -8.26, 3.22], [5.66, -8.23, 5.41], [10.48, -9.86, 1.05], [4.82, -9.9, 7.59], [6.68, -9.89, 3.31], [8.63, -9.86, 5.32]]}}, "notes_on_the_results": {"doubts": ["At 20.6 eV the total energy drifted by -1.2 eV, or 6% of the kick."]}, "run_times": ["r²SCAN relaxation of the crystal's own cell in VASP (14 atoms): 1,549 s on 16 vCPUs (Intel Xeon).", "r²SCAN relaxation in VASP (182 atoms): 1,929 s on 32 vCPUs (Intel Xeon).", "a leg of a r²SCAN trajectory in VASP, 18 runs (182 atoms): 2,221 to 7,570 s each on 32 vCPUs (AMD EPYC, Intel Xeon).", "r²SCAN relaxation after a trajectory, in VASP (182 atoms): 3,359 s on 32 vCPUs (AMD EPYC).", "single points in VASP (r²SCAN, PBEsol, RPBE), 3 runs (182 atoms): 899 to 1,849 s each on 32 vCPUs (AMD EPYC, Intel Xeon).", "single point in VASP (r²SCAN), 7 runs (182 atoms): 981 to 3,355 s each on 32 vCPUs (AMD EPYC, Intel Xeon).", "single points in VASP (r²SCAN, HSE06), 3 runs (182 atoms): 7,354 to 8,723 s each on 32 vCPUs (Intel Xeon).", "r²SCAN single point in VASP, with Bader's charges by critic2 (182 atoms): 679 s on 32 vCPUs (Intel Xeon)."]}